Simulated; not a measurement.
{"formula": "Ti6IrPt5", "space_group": "C2/m", "property": "relaxed structure and formation energy", "method": {"name": "r²SCAN", "program": "dft", "known_error": "On alloys and other crystals with few anions or none in our tests, it missed measured formation enthalpies by 0.05 eV per atom and volumes by 1.5% on average. Its competing phases and elements may have used any of our builds. Put on one zero, their energies agreed within 0.13 meV per atom in nine of ten, but about one magnetic run in fifty ended in another state."}, "notes": ["A learned potential took the relaxation's first steps, and DFT finished it. No distortion of lower symmetry was looked for, except any that an order of spins or orbitals brings, so the crystal may be unstable against one.", "The values with spin–orbit coupling rest on a further run, with no atom moved and the spins started along c. All the others leave it out.", "The hull is built from a list of measured and predicted phases of these elements, in the same method. Most of those were relaxed by a learned potential and then loosely by DFT, which in a few left the potential's cell as it was.", "In our tests the cohesive energies of 22 transition metals missed by 0.4 eV per atom on average, and a compound carries its elements' errors in proportion.", "The states at the Fermi level are averaged over about 0.1 eV.", "A label such as Ti1 counts that element's sites, in the structure's order.", "The formation energy is relative to ω-Ti (lower in r²SCAN than its usual form), fcc Ir and fcc Pt.", "Our list of phases has no other structure of this formula, so none was compared.", "r²SCAN can give a metal moments that are too large, or that the real one lacks, and can choose the wrong order."], "structure": {"cell": {"a": 13.647, "b": 5.661, "c": 4.752, "beta": 92.55}, "sites": [["Ti", "4g", 0, 0.2471, 0], ["Ti", "8j", 0.164, 0.2482, 0.6661], ["Ir", "2c", 0, 0, 0.5], ["Pt", "2d", 0, 0.5, 0.5], ["Pt", "4i", 0.1683, 0, 0.169], ["Pt", "4i", 0.3328, 0, 0.8322]], "relaxed_in": "r²SCAN", "before_relaxation": {"source": "a calculated one from the Alexandria database", "space_group": "C2/m", "cell": {"a": 13.701, "b": 5.68, "c": 4.77, "beta": 92.66}, "sites": [["Ti", "4g", 0, 0.2468, 0], ["Ti", "8j", 0.1645, 0.2481, 0.664], ["Ir", "2c", 0, 0, 0.5], ["Pt", "2d", 0, 0.5, 0.5], ["Pt", "4i", 0.1683, 0, 0.1672], ["Pt", "4i", 0.3335, 0, 0.8352]]}}, "values": {"formation_energy_eV_per_atom": -0.976, "energy_above_hull_meV_per_atom": 21, "cohesive_energy_eV_per_atom": 6.28, "band_gap_eV": 0.0, "states_at_fermi_level_per_eV_per_atom": 0.58, "unenhanced_sommerfeld_coefficient_mJ_per_K2_per_mol_of_atoms": 1.37, "density_g_per_cm3": 13.17, "volume_Å3_per_atom": 15.28, "magnetic_order": "antiferromagnetic", "kind_of_order_is_decided_in_this_method": true, "net_moment_μB_per_formula_unit": 0.0, "formation_energy_with_spin_orbit_eV_per_atom": -0.967, "band_gap_with_spin_orbit_eV": 0.0, "states_at_fermi_level_with_spin_orbit_per_eV_per_atom": 0.6, "dimensions_of_bonding": 3, "is_polar": false, "nearest_neighbours_Å": {"Ti–Ir": 2.73, "Ti–Pt": 2.74}, "neighbours": {"Ti1": "2 Ir at 2.76 Å, 6 Pt (2 at 2.77 and 4 at 2.78 Å) and 4 Ti (3 at 2.80 and 1 at 2.86 Å) [cuboctahedron]", "Ti2": "1 Ir at 2.73 Å, 7 Pt at 2.74 to 2.78 Å and 4 Ti at 2.80 to 2.89 Å [cuboctahedron]", "Ir": "8 Ti (4 at 2.73 and 4 at 2.76 Å) and 4 Pt (2 at 2.83 and 2 at 2.84 Å) [cuboctahedron]", "Pt1": "8 Ti (4 at 2.74 and 4 at 2.77 Å), 2 Ir at 2.83 Å and 2 Pt at 2.83 Å [cuboctahedron]", "Pt2": "8 Ti (2 at 2.75, 2 at 2.77 and 4 at 2.78 Å), 3 Pt (1 at 2.81 and 2 at 2.83 Å) and 1 Ir at 2.84 Å [cuboctahedron]", "Pt3": "8 Ti (2 at 2.77 and 6 at 2.78 Å) and 4 Pt (1 at 2.81 and 3 at 2.83 Å) [cuboctahedron]"}, "lowest_mixture_of_other_formulas": [{"formula": "TiPt", "space_group": "P2_1/m", "share_of_atoms": 0.833, "formation_energy_eV_per_atom": -1.005, "structure_is_by_analogy": true}, {"formula": "TiIr", "space_group": "Cmmm", "share_of_atoms": 0.167, "formation_energy_eV_per_atom": -0.957, "structure_is_from": "OQMD"}], "energy_above_that_mixture_meV_per_atom": 21}, "run_times": {"relaxation_and_ground_state": ["The learned potential PET-MAD, first guess at the structure, which DFT may not use (12 atoms): 11 s on 4 vCPUs (AMD EPYC).", "r²SCAN single point, 2 runs (12 atoms): 11 s (192 k-points, light settings) and 15 s (48 k-points, spin-polarised) on 4 vCPUs (AMD EPYC).", "r²SCAN single point, 31 runs (spin-polarised): from 8 s to 82 s (both of those: 12 atoms, 192 k-points, light settings) on 16 vCPUs (AMD EPYC), summing to 17 min.", "r²SCAN relaxation, 4 runs (spin-polarised): from 30 s (12 atoms, 216 k-points, 6 steps) to 85 s (24 atoms, 288 k-points, 4 steps) on 16 vCPUs (AMD EPYC), summing to 3.5 min.", "r²SCAN single point (24 atoms, 120 k-points, spin-polarised, light settings): 57 s on 16 vCPUs (AMD EPYC).", "r²SCAN single point with band energies (24 atoms, 288 k-points, bands at 164 k-points, spin-polarised): 2.2 min on 16 vCPUs (AMD EPYC).", "r²SCAN single point with density of states (24 atoms, 45 k-points, 360-point k-mesh for the density of states, spin-polarised): 52 s on 16 vCPUs (AMD EPYC).", "r²SCAN+SOC single point with density of states (24 atoms, 45 k-points, 360-point k-mesh for the density of states): 2.5 min on 16 vCPUs (AMD EPYC).", "Together these used 7.2 vCPU-hours."]}}